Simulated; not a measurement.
{"conductor": "TiSi2 (C54)", "space_group": "Fddd (70)", "shape": "a free-standing (111) film with both faces ending in Si that, as cut, lies 0.28 Å above the next layer, of Si", "atoms_in_the_bare_cut's_repeat": "Ti4Si10", "nominal_thickness_nm_at_r²SCAN's_lattice": 0.87, "series": ["The (111) films of TiSi2 (C54) with both faces ending in Si that, as cut, lies 0.28 Å above the next layer, of Si"], "about": "The ballistic conductance counts the channels that are open along the current, with the atoms at rest. It's the most that this perfect periodic structure could pass, with ideal contacts, and isn't a resistivity: a real line conducts far less once it's longer than a mean free path, and roughness can scatter its surface's states most.", "method": "Plane-wave PAW DFT in VASP, in r²SCAN, PBEsol and RPBE, at 450 eV, with the datasets Si and Ti_pv, about 15 Å of vacuum and no dipole correction. The structure is r²SCAN's, and in PBEsol and RPBE it's scaled evenly to that method's own bulk volume, without being relaxed again. The self-consistent run, which gives the work function, has a Gaussian smearing of 0.06 eV, and k-points that span 60 Å or more. In its fixed potential we took the bands and their slopes at 1650 k-points in r²SCAN, on a mesh that is 3 times as fine near the Fermi level. Our own script then continued each level linearly across its cell of that mesh, found the chemical potential at 300 K, and averaged the number of open channels over the electrons' energies. The bulk's values are calculated likewise, along the same direction. The nominal thickness is that of a layer that holds the conductor's atoms at the bulk's mean volume for an atom. The excess energy is at 0 K, over as much of the bulk crystal as its atoms make, with the rest as diamond Si. That is a lower bound, as the conductor may form a richer compound before it can stand beside that element. 1 fΩ m² is 10⁻¹⁵ Ω m², and one quantum is 77.5 µS.", "structure_found_by": "It's a flat cut through the crystal. It keeps r²SCAN's bulk lattice along its plane, in the shortest repeat. PBEsol relaxed all its atoms, both as cut and from a shaken start with no symmetry. The shaken one ended no lower, to within 6 meV, so r²SCAN then relaxed the other. Longer repeats and other packings weren't searched, so it needn't be the lowest form, and a real film might reconstruct or break up. r²SCAN's relaxation has 0.1 eV of smearing, and k-points that span 40 Å or more. With those it also tried a start with parallel moments and one with mixed signs. No moment of 0.1 μB stayed that lowers the cell by 3 meV, so the final runs start with no spin.", "tests": "Our sums gave free electrons' exact conductance within 1% in one, two and three dimensions, but they can miscount at a node or a small gap, usually upwards, unless the mesh there is very fine. Several metals' bulk conductances are within about 1% of those that a second code, our DFT code, gave by another method, and CoSi's and CuAl2's within 3%. A finer mesh moved most tested bulks' by at most about 1%. In seven films, of Cu, Ru, Mo, NiAl, MoP, CoSi and NbAs, a cutoff of 600 eV, 5 Å more vacuum, denser k-points or a finer mesh for the bands moved r²SCAN's conductance by at most 1.1%, its excess energy by 0.4% and its work function by 0.03 eV (0.7%). ", "lab_check": "The conductance hasn't been checked against measurements. The work functions missed our check, on 24 clean faces of ten elements, in films of 1.5 nm or more, against Derry, Kern and Worth's recommended values (as arXiv:1902.07811 quotes them). On average r²SCAN's were 0.28 eV (5.9%) off, PBEsol's 0.20 eV (4.2%) and RPBE's 0.41 eV (8.7%), mostly too low, where our mark was 5%. Their changes between faces were 38 to 43% off, against a mark of 35%, though about 89% had the right sign.", "doubts": ["Some of these results are doubtful; see the notes after them."], "results": {"r²SCAN": {"ballistic_conductance_along": {"[1-10]": {"in_quanta_of_2e2_over_h_per_nm_of_width": 4.99, "per_area_of_the_cross_section_per_fOhm_m2": 0.446, "the_bulk's_per_fOhm_m2": 0.622, "over_the_bulk's": 0.717, "quanta_with_the_chemical_potential_shifted_by_eV": {"-0.2": 5.41, "-0.1": 5.05, "+0.1": 4.44, "+0.2": 4.07}, "conductivity_over_the_bulk's_if_all_states_had_one_lifetime": 0.377}, "[10-1]": {"in_quanta_of_2e2_over_h_per_nm_of_width": 4.67, "per_area_of_the_cross_section_per_fOhm_m2": 0.416, "the_bulk's_per_fOhm_m2": 0.583, "over_the_bulk's": 0.715, "quanta_with_the_chemical_potential_shifted_by_eV": {"-0.2": 4.95, "-0.1": 4.56, "+0.1": 4.3, "+0.2": 4.14}, "conductivity_over_the_bulk's_if_all_states_had_one_lifetime": 0.383}}, "density_of_states_at_the_chemical_potential_per_eV_and_atom_of_the_conductor": 0.499, "the_bulk's_density_of_states": 0.356, "work_function_eV": 5.03, "excess_energy_eV_per_atom": 0.4, "excess_energy_per_nominal_surface_J_m2": 1.99}, "PBEsol": {"lengths_scaled_by": 0.9958, "ballistic_conductance_along": {"[1-10]": {"in_quanta_of_2e2_over_h_per_nm_of_width": 5.15, "per_area_of_the_cross_section_per_fOhm_m2": 0.462, "the_bulk's_per_fOhm_m2": 0.624, "over_the_bulk's": 0.74, "quanta_with_the_chemical_potential_shifted_by_eV": {"-0.2": 5.63, "-0.1": 5.11, "+0.1": 4.45, "+0.2": 3.83}, "conductivity_over_the_bulk's_if_all_states_had_one_lifetime": 0.391}, "[10-1]": {"in_quanta_of_2e2_over_h_per_nm_of_width": 4.61, "per_area_of_the_cross_section_per_fOhm_m2": 0.413, "the_bulk's_per_fOhm_m2": 0.586, "over_the_bulk's": 0.706, "quanta_with_the_chemical_potential_shifted_by_eV": {"-0.2": 5.03, "-0.1": 4.54, "+0.1": 4.2, "+0.2": 4.1}, "conductivity_over_the_bulk's_if_all_states_had_one_lifetime": 0.381}}, "density_of_states_at_the_chemical_potential_per_eV_and_atom_of_the_conductor": 0.539, "the_bulk's_density_of_states": 0.38, "work_function_eV": 4.98, "excess_energy_eV_per_atom": 0.405, "excess_energy_per_nominal_surface_J_m2": 2.03}, "RPBE": {"lengths_scaled_by": 1.0101, "ballistic_conductance_along": {"[1-10]": {"in_quanta_of_2e2_over_h_per_nm_of_width": 5.02, "per_area_of_the_cross_section_per_fOhm_m2": 0.443, "the_bulk's_per_fOhm_m2": 0.613, "over_the_bulk's": 0.723, "quanta_with_the_chemical_potential_shifted_by_eV": {"-0.2": 5.62, "-0.1": 5.07, "+0.1": 4.38, "+0.2": 3.82}, "conductivity_over_the_bulk's_if_all_states_had_one_lifetime": 0.382}, "[10-1]": {"in_quanta_of_2e2_over_h_per_nm_of_width": 4.69, "per_area_of_the_cross_section_per_fOhm_m2": 0.415, "the_bulk's_per_fOhm_m2": 0.576, "over_the_bulk's": 0.72, "quanta_with_the_chemical_potential_shifted_by_eV": {"-0.2": 5.14, "-0.1": 4.63, "+0.1": 4.33, "+0.2": 4.09}, "conductivity_over_the_bulk's_if_all_states_had_one_lifetime": 0.391}}, "density_of_states_at_the_chemical_potential_per_eV_and_atom_of_the_conductor": 0.561, "the_bulk's_density_of_states": 0.397, "work_function_eV": 4.87, "excess_energy_eV_per_atom": 0.348, "excess_energy_per_nominal_surface_J_m2": 1.7}}, "agreement_on_the_conductance_per_area": {"[1-10]": {"range_across_methods_as_percent_of_their_mean": 4, "it_is": "below the bulk's in every method"}, "[10-1]": {"range_across_methods_as_percent_of_their_mean": 1, "it_is": "below the bulk's in every method"}}, "inside_the_film": {"about": "In r²SCAN. The shares of the conductance along [1-10] weigh each state by its projections on the atoms' spheres, which favour d orbitals.", "layers": 14, "spacings_of_the_top_layers_in_the_bulk_and_here_A": [[0.279, 0.335], [0.93, 1.032], [0.326, 0.139]], "percent_of_the_conductance_by_layer_from_the_top": [["Si", 3.1], ["Si", 4.1], ["Si", 3.3], ["Ti", 17.8], ["Ti", 18.1], ["Si", 1.8], ["Si", 1.9], ["Si", 1.9], ["Si", 1.8], ["Ti", 18.1], ["Ti", 17.8], ["Si", 3.3], ["Si", 4.1], ["Si", 3.1]]}, "structure_in_r²SCAN": {"repeat_A": [[4.7607, 0.0, 0.0], [1.2005, 4.7372, 0.0]], "currents'_directions": {"[1-10]": [1.0, 0.0, 0.0], "[10-1]": [0.246, 0.969, 0.0]}, "atoms_A": [["Si", 5.476, 1.675, 7.476], ["Si", 7.177, 4.138, 7.811], ["Si", 3.529, 1.484, 8.843], ["Ti", 4.784, 3.689, 8.982], ["Ti", 5.986, 0.909, 10.02], ["Si", 7.18, 3.131, 10.225], ["Si", 4.83, 5.016, 11.209], ["Si", 4.712, 2.54, 11.491], ["Si", 7.122, 4.426, 12.475], ["Ti", 7.117, 1.91, 12.68], ["Ti", 4.758, 3.868, 13.718], ["Si", 4.813, 1.336, 13.857], ["Si", 7.125, 3.418, 14.889], ["Si", 2.866, 1.145, 15.224]]}, "notes_on_the_results": {"doubts": ["An atom moved by 0.7 Å from the ideal cut, so this has partly rebuilt itself, and may no longer have the named faces or the crystal's packing."]}, "run_times": ["r²SCAN relaxation of a bulk crystal, in VASP, 4 runs (2 to 6 atoms): 14 to 345 s each on 16 vCPUs (AMD EPYC, Intel Xeon).", "r²SCAN bands of a bulk crystal, in VASP (6 atoms): 865 s on 32 vCPUs (AMD EPYC).", "PBEsol relaxation of a bulk crystal, in VASP, 4 runs (2 to 6 atoms): 5 to 232 s each on 16 vCPUs (AMD EPYC, Intel Xeon).", "PBEsol bands of a bulk crystal, in VASP (6 atoms): 338 s on 32 vCPUs (Intel Xeon).", "RPBE relaxation of a bulk crystal, in VASP, 4 runs (2 to 6 atoms): 10 to 154 s each on 16 vCPUs (AMD EPYC, Intel Xeon).", "RPBE bands of a bulk crystal, in VASP (6 atoms): 447 s on 32 vCPUs (AMD EPYC).", "PBEsol relaxation of a film, in VASP, 2 runs (14 atoms): 1,500 to 1,836 s each on 16 vCPUs (AMD EPYC, Intel Xeon).", "r²SCAN relaxation of a film, in VASP (14 atoms): 2,848 s on 16 vCPUs (AMD EPYC).", "r²SCAN single point of a film, in VASP, 2 runs (14 atoms): 1,007 to 1,031 s each on 16 vCPUs (AMD EPYC, Intel Xeon).", "r²SCAN bands of a film, in VASP (14 atoms): 13,593 s on 16 vCPUs (AMD EPYC).", "r²SCAN single point of a bulk crystal, in VASP, 2 runs (2 to 6 atoms): 27 to 905 s each on 16 vCPUs (AMD EPYC).", "PBEsol bands of a film, in VASP (14 atoms): 7,690 s on 16 vCPUs (AMD EPYC).", "PBEsol single point of a bulk crystal, in VASP, 2 runs (2 to 6 atoms): 9 to 405 s each on 16 vCPUs (AMD EPYC, Intel Xeon).", "RPBE bands of a film, in VASP (14 atoms): 7,967 s on 16 vCPUs (AMD EPYC).", "RPBE single point of a bulk crystal, in VASP, 2 runs (2 to 6 atoms): 9 to 542 s each on 16 vCPUs (AMD EPYC, Intel Xeon)."]}